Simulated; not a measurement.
{"material": "In₀.₂₅Al₀.₇₅N/In₀.₁₂₅Ga₀.₈₇₅N on GaN(0001)", "family": "junctions of wurtzite nitrides and oxides", "design": {"substrate": "GaN", "face": "0001", "first": "In0.25Al0.75N", "second": "In0.125Ga0.875N"}, "junction": "In₀.₂₅Al₀.₇₅N/In₀.₁₂₅Ga₀.₈₇₅N on GaN(0001)", "substrate": "GaN", "face": "0001", "method": "VASP 6.6.1, with our DFT code for larger cells. Each layer is strained to the substrate's lattice and relaxed in r²SCAN+rVV10. Its band edges are HSE06's, plus the shift that spin–orbit coupling gives the valence edge in r²SCAN. In the second layer, the runs without and with the coupling were repeated with a tighter solver, and the shift is from those. A superlattice of the two, relaxed in r²SCAN, lines them up. An alloy's conduction edge is the centre of its lowest unfolded valley. For the first layer, our DFT code then relaxed the small cell and several random ones of 256 atoms in r²SCAN+rVV10, under the same strain, and calculated their levels in HSE06. The random cells' mean edges take the place of the small cell's. They are lined up with that cell by the mean potential at their atoms. The two programs' energies are matched at the small cell's highest filled and lowest empty levels, and our DFT code's unfolded weights are scaled to match VASP's in the small cell. The superlattice, the spin–orbit shift and the structures that are shown are the small cell's.", "check_against_measurements": {"summary": "Against ten measured wurtzite junctions, all with GaN or ZnO as one side, changes in the barrier for holes were worse than predicting none. That comes from ScAlN on GaN, which missed a second-hand value (Jin et al., 2020, as quoted by Lonergan et al., 2026) by 0.79 eV. Our DFT code gives the same barrier within 0.01, and the cause is unchecked. Scandium was left out of these rules after that was seen. The other nine missed by 0.07 on average, where their measured barriers average only 0.11 and none is over 0.25, so they miss the bar too. Of four barriers for electrons, two came out at about half the measured value, and one at over twice it. Larger barriers are unchecked, and the gaps weren't scored.", "properties": {"barrier for electrons": {"bar": "missed, with only four measured junctions against the six needed, which were 0.18 eV off on barriers that average 0.33", "least_change_taken_as_resolved": "0.35 eV"}, "barrier for holes": {"bar": "missed, with an error in a change of 0.25 eV, or 0.09 without one junction with scandium, where predicting no change has 0.17 and the bar is half of that", "least_change_taken_as_resolved": "0.35 eV"}}, "failed": {"barrier for holes, counting one junction with scandium, which was then left out of the family": "an error in a change of 0.25 eV, against a bar of 0.09 and 0.17 for predicting no change"}}, "limits": "The atoms are at rest and the interfaces abrupt. Each layer is taken as coherent and uniform, whether or not it could be grown so. This method's gaps are mostly too small, by up to about 0.3 eV in cubic III–V compounds, 0.5 in cubic II–VI ones and 0.9 in ZnO, so it can close a narrow gap that is really open. On this polar face the layers' polarisation gives them fields. The barriers are the steps at the interfaces, without those. In the first layer, the small cell lines indium up in a chain, which tends to lift and split its top valence levels. That is why the edges are from larger cells. The splitting and the structures that are shown, the superlattice's too, have the chain, and aren't the random alloy's. The random cells' standard errors are only from the scatter between them, and their edges aren't known to have converged with their size. In the first layer, the highest level of some random cells is a tail state with little of Γ's weight, and their band itself lies lower. The alloy of the second layer has only its small cell. An alloy's small cell can split its top valence bands without any strain, which lifts its valence edge. The small cell also mixes the valleys, so the conduction edge can lie 0.3 eV or more above the cell's lowest level, and is then uncertain by about 0.1. The line-up is the mean over two cuts of the alloy's cell, of which the first is shown. The check against measurements was made without the larger cells or the tighter solver, so it doesn't test those steps.", "definition": "A barrier is the step in energy that a carrier meets in passing from the first layer into the second, as the mean of the superlattice's two interfaces. For electrons it is the second layer's conduction edge less the first's, and for holes the first layer's valence edge less the second's.", "barriers_eV": {"HSE06": {"electrons": -0.355, "holes": -0.473}, "HSE06 with spin–orbit coupling": {"electrons": -0.355, "holes": -0.475}}, "alignment_as_calculated": "of type I, with both carriers in the second layer", "fields_along_0001_in_the_superlattices_layers_MV_per_cm": [2.2, -1.7], "first_layer": {"material": "In0.25Al0.75N", "cell": "one special quasirandom structure of 32 atoms, and 12 random cells of 256 for its edges", "unstrained_a_by_Vegards_law_A": 3.212, "mean_strain_in_plane_percent": -0.93, "strain_along_growth_axis_percent": 0.93, "mean_tensile_stress_in_plane_GPa": -3.3, "mean_bond_lengths_A": {"Al–N": 1.905, "In–N": 2.1}, "band_gap_eV": {"HSE06": 3.557, "HSE06 with spin–orbit coupling": 3.56}, "standard_errors_of_the_random_cells_mean_eV": {"valence_edge": 0.025, "conduction_edge": 0.009, "gap": 0.03}, "small_cells_HSE06_valleys_above_its_own_conduction_edge_eV": {"Γ": [0.0], "U": [1.8, 1.79, 1.79], "K": [2.21], "M": [2.65, 2.62, 2.6]}, "small_cells_r2SCAN_splitting_of_top_two_valence_bands_by_strain_and_its_low_symmetry_eV": 0.212, "small_cells_own_highest_level_above_the_valence_edge_eV": 0.071, "structure_before_relaxing": {"cell_A": [[6.364, 0.0, 0.0], [-3.182, 5.511, 0.0], [0.0, 0.0, 10.37]], "symbols": ["In", "N", "Al", "N", "Al", "N", "Al", "N", "Al", "N", "In", "N", "Al", "N", "Al", "N", "Al", "N", "Al", "N", "In", "N", "Al", "N", "Al", "N", "Al", "N", "In", "N", "Al", "N"], "positions_A": [[0.0, 1.837, 1.296], [0.0, 1.837, 3.241], [1.591, 0.919, 3.889], [1.591, 0.919, 0.648], [0.0, 1.837, 6.481], [0.0, 1.837, 8.426], [1.591, 0.919, 9.074], [1.591, 0.919, 5.833], [-1.591, 4.593, 1.296], [-1.591, 4.593, 3.241], [0.0, 3.674, 3.889], [0.0, 3.674, 0.648], [-1.591, 4.593, 6.481], [-1.591, 4.593, 8.426], [0.0, 3.674, 9.074], [0.0, 3.674, 5.833], [3.182, 1.837, 1.296], [3.182, 1.837, 3.241], [4.773, 0.919, 3.889], [4.773, 0.919, 0.648], [3.182, 1.837, 6.481], [3.182, 1.837, 8.426], [4.773, 0.919, 9.074], [4.773, 0.919, 5.833], [1.591, 4.593, 1.296], [1.591, 4.593, 3.241], [3.182, 3.674, 3.889], [3.182, 3.674, 0.648], [1.591, 4.593, 6.481], [1.591, 4.593, 8.426], [3.182, 3.674, 9.074], [3.182, 3.674, 5.833]]}, "structure_after_relaxing": {"cell_A": [[6.364, 0.0, 0.0], [-3.182, 5.511, 0.0], [0.0, 0.0, 10.408]], "symbols": ["In", "N", "Al", "N", "Al", "N", "Al", "N", "Al", "N", "In", "N", "Al", "N", "Al", "N", "Al", "N", "Al", "N", "In", "N", "Al", "N", "Al", "N", "Al", "N", "In", "N", "Al", "N"], "positions_A": [[0.014, 1.835, 1.274], [0.015, 1.711, 3.361], [1.579, 0.891, 3.894], [1.717, 0.845, 0.571], [-0.004, 1.798, 6.531], [-0.014, 1.81, 8.501], [1.592, 0.897, 9.108], [1.482, 0.834, 5.826], [-1.594, 4.614, 1.245], [-1.696, 4.683, 3.125], [-0.018, 3.708, 3.943], [-0.018, 3.819, 0.591], [-1.616, 4.593, 6.532], [-1.632, 4.587, 8.469], [-0.03, 3.68, 9.098], [-0.114, 3.601, 6.071], [3.171, 1.817, 1.283], [3.17, 1.826, 3.239], [4.784, 0.911, 3.844], [4.645, 0.863, 0.628], [3.193, 1.857, 6.5], [3.18, 1.849, 8.637], [4.755, 0.915, 9.172], [4.905, 0.982, 5.718], [1.582, 4.607, 1.238], [1.694, 4.664, 3.147], [3.198, 3.702, 3.767], [3.186, 3.665, 0.696], [1.656, 4.598, 6.568], [1.603, 4.586, 8.69], [3.189, 3.671, 9.203], [3.339, 3.761, 5.649]]}}, "second_layer": {"material": "In0.125Ga0.875N", "cell": "one special quasirandom structure of 32 atoms", "unstrained_a_by_Vegards_law_A": 3.227, "mean_strain_in_plane_percent": -1.39, "strain_along_growth_axis_percent": 0.8, "mean_tensile_stress_in_plane_GPa": -6.1, "mean_bond_lengths_A": {"Ga–N": 1.944, "In–N": 2.089}, "band_gap_eV": {"HSE06": 2.729, "HSE06 with spin–orbit coupling": 2.73}, "HSE06_valleys_above_conduction_edge_eV": {"Γ": [0.0], "U": [2.35, 2.32, 2.35], "K": [3.23], "M": [3.54, 3.53, 3.54]}, "r2SCAN_splitting_of_top_two_valence_bands_by_strain_and_the_cells_low_symmetry_eV": 0.017, "structure_before_relaxing": {"cell_A": [[6.364, 0.0, 0.0], [-3.182, 5.511, 0.0], [0.0, 0.0, 10.585]], "symbols": ["In", "N", "Ga", "N", "Ga", "N", "Ga", "N", "Ga", "N", "In", "N", "Ga", "N", "Ga", "N", "Ga", "N", "Ga", "N", "Ga", "N", "Ga", "N", "Ga", "N", "Ga", "N", "Ga", "N", "Ga", "N"], "positions_A": [[0.0, 1.837, 1.323], [0.0, 1.837, 3.308], [1.591, 0.919, 3.969], [1.591, 0.919, 0.662], [0.0, 1.837, 6.616], [0.0, 1.837, 8.6], [1.591, 0.919, 9.262], [1.591, 0.919, 5.954], [-1.591, 4.593, 1.323], [-1.591, 4.593, 3.308], [0.0, 3.674, 3.969], [0.0, 3.674, 0.662], [-1.591, 4.593, 6.616], [-1.591, 4.593, 8.6], [0.0, 3.674, 9.262], [0.0, 3.674, 5.954], [3.182, 1.837, 1.323], [3.182, 1.837, 3.308], [4.773, 0.919, 3.969], [4.773, 0.919, 0.662], [3.182, 1.837, 6.616], [3.182, 1.837, 8.6], [4.773, 0.919, 9.262], [4.773, 0.919, 5.954], [1.591, 4.593, 1.323], [1.591, 4.593, 3.308], [3.182, 3.674, 3.969], [3.182, 3.674, 0.662], [1.591, 4.593, 6.616], [1.591, 4.593, 8.6], [3.182, 3.674, 9.262], [3.182, 3.674, 5.954]]}, "structure_after_relaxing": {"cell_A": [[6.364, 0.0, 0.0], [-3.182, 5.511, 0.0], [0.0, 0.0, 10.58]], "symbols": ["In", "N", "Ga", "N", "Ga", "N", "Ga", "N", "Ga", "N", "In", "N", "Ga", "N", "Ga", "N", "Ga", "N", "Ga", "N", "Ga", "N", "Ga", "N", "Ga", "N", "Ga", "N", "Ga", "N", "Ga", "N"], "positions_A": [[-0.0, 1.828, 1.326], [-0.0, 1.738, 3.425], [1.599, 0.904, 4.005], [1.693, 0.876, 0.579], [0.0, 1.809, 6.657], [0.0, 1.827, 8.619], [1.611, 0.916, 9.232], [1.597, 0.903, 5.971], [-1.595, 4.608, 1.275], [-1.681, 4.654, 3.225], [0.0, 3.714, 4.041], [0.0, 3.783, 0.592], [-1.615, 4.591, 6.662], [-1.61, 4.591, 8.602], [-0.0, 3.689, 9.224], [-0.0, 3.672, 6.148], [3.182, 1.829, 1.317], [3.182, 1.833, 3.306], [4.765, 0.904, 4.005], [4.671, 0.876, 0.579], [3.182, 1.84, 6.606], [3.182, 1.848, 8.557], [4.753, 0.916, 9.232], [4.767, 0.903, 5.971], [1.595, 4.608, 1.275], [1.681, 4.654, 3.225], [3.182, 3.686, 3.942], [3.182, 3.664, 0.644], [1.615, 4.591, 6.662], [1.61, 4.591, 8.602], [3.182, 3.664, 9.265], [3.182, 3.675, 5.924]]}}, "superlattice_before_relaxing": {"cell_A": [[6.364, 0.0, 0.0], [-3.182, 5.511, 0.0], [0.0, 0.0, 31.482]], "symbols": ["In", "N", "Al", "N", "Al", "N", "Al", "N", "Al", "N", "In", "N", "Al", "N", "Al", "N", "Al", "N", "Al", "N", "In", "N", "Al", "N", "Al", "N", "Al", "N", "In", "N", "Al", "N", "In", "N", "Al", "N", "Al", "N", "In", "N", "Al", "N", "Al", "N", "Al", "N", "Al", "N", "In", "N", "Ga", "N", "Ga", "N", "Ga", "N", "Ga", "N", "In", "N", "Ga", "N", "Ga", "N", "Ga", "N", "Ga", "N", "Ga", "N", "Ga", "N", "Ga", "N", "Ga", "N", "Ga", "N", "Ga", "N", "In", "N", "Ga", "N", "Ga", "N", "In", "N", "Ga", "N", "Ga", "N", "Ga", "N", "Ga", "N"], "positions_A": [[0.014, 1.835, 1.274], [0.015, 1.711, 3.361], [1.579, 0.891, 3.894], [1.717, 0.845, 0.571], [-0.004, 1.798, 6.531], [-0.014, 1.81, 8.501], [1.592, 0.897, 9.108], [1.482, 0.834, 5.826], [-1.594, 4.614, 1.245], [-1.696, 4.683, 3.125], [-0.018, 3.708, 3.943], [-0.018, 3.819, 0.591], [-1.616, 4.593, 6.532], [-1.632, 4.587, 8.469], [-0.03, 3.68, 9.098], [-0.114, 3.601, 6.071], [3.171, 1.817, 1.283], [3.17, 1.826, 3.239], [4.784, 0.911, 3.844], [4.645, 0.863, 0.628], [3.193, 1.857, 6.5], [3.18, 1.849, 8.637], [4.755, 0.915, 9.172], [4.905, 0.982, 5.718], [1.582, 4.607, 1.238], [1.694, 4.664, 3.147], [3.198, 3.702, 3.767], [3.186, 3.665, 0.696], [1.656, 4.598, 6.568], [1.603, 4.586, 8.69], [3.189, 3.671, 9.203], [3.339, 3.761, 5.649], [0.014, 1.835, 11.682], [0.015, 1.711, 13.769], [1.579, 0.891, 14.302], [1.717, 0.845, 10.98], [-1.594, 4.614, 11.653], [-1.696, 4.683, 13.533], [-0.018, 3.708, 14.351], [-0.018, 3.819, 10.999], [3.171, 1.817, 11.691], [3.17, 1.826, 13.647], [4.784, 0.911, 14.252], [4.645, 0.863, 11.036], [1.582, 4.607, 11.646], [1.694, 4.664, 13.555], [3.198, 3.702, 14.175], [3.186, 3.665, 11.104], [0.0, 1.828, 16.938], [0.0, 1.738, 19.037], [1.599, 0.904, 19.617], [1.693, 0.876, 16.191], [0.0, 1.809, 22.269], [0.0, 1.827, 24.231], [1.611, 0.916, 24.844], [1.597, 0.903, 21.583], [-1.595, 4.608, 16.887], [-1.681, 4.654, 18.837], [0.0, 3.714, 19.653], [0.0, 3.783, 16.204], [-1.615, 4.591, 22.274], [-1.61, 4.591, 24.214], [-0.0, 3.689, 24.836], [0.0, 3.672, 21.76], [3.182, 1.829, 16.929], [3.182, 1.833, 18.918], [4.765, 0.904, 19.617], [4.671, 0.876, 16.191], [3.182, 1.84, 22.218], [3.182, 1.848, 24.169], [4.753, 0.916, 24.844], [4.767, 0.903, 21.583], [1.595, 4.608, 16.887], [1.681, 4.654, 18.837], [3.182, 3.686, 19.554], [3.182, 3.664, 16.256], [1.615, 4.591, 22.274], [1.61, 4.591, 24.214], [3.182, 3.664, 24.877], [3.182, 3.675, 21.536], [0.0, 1.828, 27.518], [0.0, 1.738, 29.616], [1.599, 0.904, 30.197], [1.693, 0.876, 26.771], [-1.595, 4.608, 27.467], [-1.681, 4.654, 29.417], [0.0, 3.714, 30.233], [0.0, 3.783, 26.784], [3.182, 1.829, 27.509], [3.182, 1.833, 29.497], [4.765, 0.904, 30.197], [4.671, 0.876, 26.771], [1.595, 4.608, 27.467], [1.681, 4.654, 29.417], [3.182, 3.686, 30.134], [3.182, 3.664, 26.836]]}, "superlattice_after_relaxing": {"cell_A": [[6.364, 0.0, 0.0], [-3.182, 5.511, 0.0], [0.0, 0.0, 31.482]], "symbols": ["In", "N", "Al", "N", "Al", "N", "Al", "N", "Al", "N", "In", "N", "Al", "N", "Al", "N", "Al", "N", "Al", "N", "In", "N", "Al", "N", "Al", "N", "Al", "N", "In", "N", "Al", "N", "In", "N", "Al", "N", "Al", "N", "In", "N", "Al", "N", "Al", "N", "Al", "N", "Al", "N", "In", "N", "Ga", "N", "Ga", "N", "Ga", "N", "Ga", "N", "In", "N", "Ga", "N", "Ga", "N", "Ga", "N", "Ga", "N", "Ga", "N", "Ga", "N", "Ga", "N", "Ga", "N", "Ga", "N", "Ga", "N", "In", "N", "Ga", "N", "Ga", "N", "In", "N", "Ga", "N", "Ga", "N", "Ga", "N", "Ga", "N"], "positions_A": [[0.024, 1.795, 1.278], [0.026, 1.72, 3.375], [1.587, 0.908, 3.921], [1.759, 0.842, 0.594], [0.002, 1.811, 6.548], [-0.015, 1.814, 8.511], [1.584, 0.897, 9.129], [1.486, 0.843, 5.845], [-1.593, 4.625, 1.297], [-1.705, 4.702, 3.166], [-0.006, 3.721, 3.935], [0.017, 3.833, 0.828], [-1.607, 4.599, 6.551], [-1.63, 4.589, 8.481], [-0.034, 3.678, 9.119], [-0.11, 3.609, 6.069], [3.193, 1.829, 1.294], [3.187, 1.843, 3.252], [4.801, 0.933, 3.882], [4.641, 0.843, 0.614], [3.195, 1.859, 6.533], [3.175, 1.847, 8.66], [4.756, 0.917, 9.183], [4.909, 0.995, 5.746], [1.625, 4.621, 1.316], [1.73, 4.688, 3.203], [3.213, 3.712, 3.822], [3.196, 3.677, 0.667], [1.652, 4.605, 6.584], [1.597, 4.587, 8.703], [3.187, 3.674, 9.207], [3.343, 3.762, 5.69], [-0.003, 1.824, 11.727], [-0.014, 1.69, 13.832], [1.607, 0.887, 14.261], [1.699, 0.839, 11.0], [-1.612, 4.601, 11.666], [-1.73, 4.66, 13.548], [-0.013, 3.725, 14.328], [-0.029, 3.806, 11.018], [3.165, 1.821, 11.676], [3.162, 1.832, 13.605], [4.726, 0.884, 14.249], [4.64, 0.859, 11.039], [1.581, 4.599, 11.639], [1.698, 4.654, 13.532], [3.165, 3.676, 14.209], [3.18, 3.663, 11.092], [-0.015, 1.739, 16.913], [-0.008, 1.724, 19.02], [1.592, 0.908, 19.608], [1.698, 0.83, 16.134], [-0.004, 1.818, 22.244], [0.0, 1.833, 24.209], [1.608, 0.921, 24.818], [1.594, 0.908, 21.573], [-1.639, 4.594, 16.917], [-1.712, 4.658, 18.856], [-0.008, 3.707, 19.595], [-0.012, 3.753, 16.43], [-1.612, 4.591, 22.249], [-1.606, 4.597, 24.193], [0.001, 3.692, 24.813], [-0.004, 3.674, 21.72], [3.17, 1.813, 16.876], [3.174, 1.832, 18.886], [4.756, 0.909, 19.609], [4.639, 0.828, 16.127], [3.178, 1.839, 22.21], [3.182, 1.85, 24.16], [4.757, 0.92, 24.817], [4.761, 0.908, 21.574], [1.615, 4.594, 16.916], [1.695, 4.659, 18.855], [3.174, 3.675, 19.565], [3.169, 3.652, 16.154], [1.605, 4.591, 22.248], [1.606, 4.596, 24.192], [3.182, 3.672, 24.842], [3.178, 3.671, 21.538], [0.003, 1.836, 27.512], [0.01, 1.753, 29.633], [1.639, 0.91, 30.136], [1.691, 0.885, 26.75], [-1.594, 4.612, 27.429], [-1.68, 4.659, 29.378], [0.012, 3.752, 30.193], [0.005, 3.786, 26.765], [3.188, 1.843, 27.459], [3.195, 1.859, 29.438], [4.748, 0.909, 30.147], [4.682, 0.883, 26.748], [1.604, 4.612, 27.43], [1.703, 4.661, 29.379], [3.193, 3.694, 30.122], [3.187, 3.674, 26.797]]}, "run_times": ["r²SCAN+rVV10 relaxation of the 32-atom cell in our DFT code (32 atoms): 13 s on 16 vCPUs (AMD EPYC).", "HSE06 levels of the 32-atom cell in our DFT code (32 atoms): 23 s on 16 vCPUs (AMD EPYC).", "r²SCAN+rVV10 relaxation of a random cell of 256 atoms in our DFT code, 12 runs (256 atoms): 140 to 280 s each on 32 vCPUs (AMD EPYC, Intel Xeon).", "HSE06 levels of a random cell of 256 atoms in our DFT code, 12 runs (256 atoms): 11 to 18 s each on one H200."]}